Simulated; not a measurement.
{"formula": "BaAg2GeS4", "space_group": "I-42m", "property": "orbital make-up of the electronic states", "method": {"name": "r²SCAN, with Löwdin's projections of the states", "program": "our DFT code", "known_error": "In our tests on 61 crystals, our DFT code and VASP agreed within 0.05 eV on a centre and 1 point on a share nine times in ten, but another choice of orbitals often changes a share by 10 to 60% of itself, and typically moves a centre by 0.1 eV, or by 0.3 for an early metal's d and 0.7 for a metal's p."}, "notes": ["Our DFT code projects the states on free atoms' orbitals, made orthogonal by Löwdin's method, and our own script averages over energy, so counts and shares are approximate.", "A shell's centre is the mean energy of the middle 80% of its filled states, over all its element's atoms, and its marks are the means around their 10% and 90% points. Its count includes its share of the bonds, so a formally empty shell has one too.", "Energies are from the valence-band top, and states are counted down to −12 eV, or −17 for Ba 5p, Ge 4s, Ge 4p and S 3p. A shell may have gaps between its marks, so its centre is a mean and needn't be a level. Weight in a distant band can pull a mark far out, and the centre too.", "The shares of the highest filled and the lowest empty state are means over any states that are degenerate with them. Those within 0.3 eV can differ, since a flatter band nearby can outweigh that state.", "The empty d shell of Ba is projected on for the shares, and not for the counts.", "The d shell of Ba is wide enough to take in part of the neighbours' states, so its weight in the filled states can be too high.", "These states are calculated without spin–orbit coupling, which would split Ba 5p.", "The remaining notes are on the crystal's structure and ground state.", "r²SCAN puts Cu's and Ag's filled d levels too high, so such a compound's gap is typically 0.6 to 1.1 eV too narrow, and can close."], "caution": "Some of these results are doubtful; see the notes after them.", "structure": {"cell": {"a": 6.829, "c": 8.135}, "sites": [["Ag", "4d", 0, 0.5, 0.25], ["Ba", "2a", 0, 0, 0], ["Ge", "2b", 0, 0, 0.5], ["S", "8i", 0.1889, 0.1889, 0.3447]], "relaxed_in": "r²SCAN", "starting_structure": "a measured one from the Crystallography Open Database"}, "values": {"filled_shells": {"Ag 4d": {"electrons_per_atom": 9.8, "centre_eV": -3.8, "lower_mark_eV": -5.0, "upper_mark_eV": -2.1}, "Ba 5p": {"electrons_per_atom": 6.0, "centre_eV": -13.23, "lower_mark_eV": -13.9, "upper_mark_eV": -12.7}, "Ge 4s": {"electrons_per_atom": 1.2, "centre_eV": -11.06, "lower_mark_eV": -15.0, "upper_mark_eV": -7.5}, "Ge 4p": {"electrons_per_atom": 2.2, "centre_eV": null, "lower_mark_eV": null, "upper_mark_eV": -3.2}, "S 3p": {"electrons_per_atom": 4.9, "centre_eV": -3.41, "lower_mark_eV": -6.0, "upper_mark_eV": -1.3}}, "shares_within_0.3_eV_of_the_valence_band_top_percent": {"S 3p": 68, "Ag 4d": 27, "Ge 4p": 1, "the rest": 3}, "shares_within_0.3_eV_of_the_conduction_band_bottom_percent": {"S 3p": 10, "Ge 4s": 8, "Ba 5d": 3, "Ag 4d": 1, "the rest": 78}, "shares_of_the_highest_filled_state_percent": {"S 3p": 70, "Ag 4d": 27, "the rest": 2}, "shares_of_the_lowest_empty_state_percent": {"Ge 4s": 8, "S 3p": 4, "Ba 5d": 3, "Ag 4d": 1, "the rest": 85}}, "ground_state": {"method": "r²SCAN", "program": "our DFT code", "energy_above_hull_meV_per_atom": 0, "magnetic_order": "none"}, "notes_on_the_results": {"notes": ["Part of Ge 4p lies far down, among the s bands, which pull its lower mark down to −13.7 eV, and can pull its centre too, which comes out at −7.39 eV, so neither is given as a value.", "The highest energy at which Ba 5p holds most of the states is −12.50 eV, and the next band begins 3.95 eV above that.", "The rest of the states lies in shells that aren't named, such as most elements' outer s, or in no orbital, as between the atoms. At the conduction-band bottom it is so large that the named shells are a poor description. Most metals' empty p shells aren't projected on, so their neighbours' counts and shares take in part of that weight."]}, "run_times": {"this_property": ["Our DFT code, r²SCAN single point with density of states, 2 runs (8 atoms, 5×5×5 k-mesh, 12×12×12 k-mesh for the density of states): 13 to 15 s each on 16 vCPUs (AMD EPYC).", "Of these, the runs added for the analysis of the shells used 3.5 vCPU-minutes.", "Of these, the runs added for the analysis of the band edges used 4.0 vCPU-minutes."]}}